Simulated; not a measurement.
{"formula": "FeNiP", "space_group": "P-62m", "property": "vacancy", "of": {"defect": "Fe vacancy", "charge": 0}, "method": {"name": "r²SCAN supercell, relaxed in a fixed cell", "program": "dft", "known_error": "In 25 pure metals the vacancy's energy was 0.3 eV from the measured one on average and up to 1.1 eV off; no alloy or metallic compound was checked, and of magnetic compounds only two oxides, whose O vacancies were 0.3 and 0.9 eV too high."}, "notes": ["It is in an antiferromagnetic supercell of 108 atoms that repeats every 11.6 Å.", "In the compound the chemical potential of Fe is at most its element's, and wherever it is lower, the vacancy costs less by as much.", "The remaining notes are on the crystal's structure and ground state.", "A real form can lie above another if it is made at high pressure or temperature. DFT can also misrank two forms, as r²SCAN puts rutile above anatase, and hcp Co above bcc.", "r²SCAN puts the magnetic metals Cr, Fe and Co too low in energy beside many of their compounds, so one that has been made can seem unstable, most of all where that element is among its competing phases.", "r²SCAN can give a metal moments that are too large, or that the real one lacks, and can choose the wrong order."], "caution": "The crystal's structure or ground state is in some doubt; see the notes after the results.", "values": {"formation_energy_with_its_atom_put_in_its_element_eV": 0.13, "the_same_with_no_atom_moved_eV": 0.19, "element_as": "ferromagnetic bcc Fe (space group Im-3m)", "change_of_net_moment_muB": 2.4}, "structure": {"cell": {"a": 5.809, "c": 3.464}, "sites": [["Fe", "3f", 0.4056, 0, 0], ["Ni", "3g", 0.7452, 0, 0.5], ["P", "1a", 0, 0, 0], ["P", "2d", "1/3", "2/3", 0.5]], "relaxed_in": "r²SCAN", "starting_structure": "a calculated one from the Materials Project"}, "ground_state": {"method": "r²SCAN", "program": "dft", "energy_above_hull_meV_per_atom": 12, "magnetic_order": "antiferromagnetic"}, "notes_on_the_results": {"notes": ["A magnetic order or a slight distortion makes its Fe atoms unlike, and this is the cheapest that was calculated.", "Relaxing moves the nearest atoms: 5 P by 0.02 Å inwards; 6 Ni by 0.01 Å inwards.", "A learned potential (PET-OMat) gave DFT its first guesses, and found no other low minimum by pushing the atoms around this vacancy. Also relaxed: another Fe, 0.05 eV higher (its largest move is P's 0.04 Å).", "The remaining notes are on the crystal's structure and ground state.", "The crystal lies 12 meV per atom above another structure of this formula, one built by analogy with a form of FeCoP, in space group Pnma.", "In its magnetic order, a distortion strains the crystal by up to 0.4% and shifts atoms by up to 0.02 Å, which is averaged out in the structure that is given."]}, "run_times": {"this_property": ["The learned potential PET-OMat, relaxations of a supercell with a vacancy (107 atoms, 2 defect positions): 60 s on 16 vCPUs (Intel Xeon).", "r²SCAN relaxation in a fixed cell, 3 runs (16 k-points, spin-polarised, 4 steps): from 2.9 min (108 atoms) to 4.9 min (107 atoms) on 16 vCPUs (Intel Xeon), summing to 13 min.", "r²SCAN single point, 5 runs (spin-polarised): from 19 s (18 atoms, 750 k-points) to 8.9 min (107 atoms, 5×5×5 k-mesh) on 16 vCPUs, summing to 21 min.", "r²SCAN single point (18 atoms, 96 k-points, spin-polarised): 32 s on 4 vCPUs (Intel Xeon).", "Together these used 9.1 vCPU-hours.", "Its runs, timed or not, include those on the perfect crystal, but not any shared ones behind its element's energy."]}}